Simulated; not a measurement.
{"formula": "Tl2Ag2NpS4", "space_group": "C2/m", "property": "Bader charges", "method": {"name": "r²SCAN, with Bader's analysis of the density", "program": "our DFT code", "known_error": "In our tests on over 100 crystals, our DFT code's and VASP's mean charges of an element differed by 0.01 e in the median, and by about 0.3 e at most, in perchlorates, where our DFT code's match a calculation with all the electrons."}, "notes": ["Sites are numbered by element in the order of the structure's list, and are given only where an element's atoms differ by 0.05 e or more.", "A Bader charge is not an oxidation state: in a salt it's usually smaller, and in an alloy it also counts how the atoms share the space.", "Our own script averages the atoms' charges, and gives any maximum of the density on a bond between two like atoms of a non-metal or metalloid to those atoms.", "The values leave out spin–orbit coupling.", "The remaining notes are on the crystal's structure and ground state.", "A partly filled 5f shell has several states in r²SCAN, and a calculation can end in one that is up to 0.1 eV per atom above the lowest, with another gap and another ranking of the magnetic orders.", "The ground state's moments on neptunium are the spins alone, without the orbital moments that spin–orbit coupling brings. The real moments on neptunium, and their order, may be quite different, or they may vanish.", "r²SCAN puts the filled 5f levels of neptunium too high and the empty ones too low, so the real gap may be much wider than r²SCAN's.", "With spin–orbit coupling a gap in r²SCAN is usually too narrow, so it needn't be nearer the real one than the gap without.", "r²SCAN can choose the wrong magnetic order, or give one to a crystal that really has none."], "structure": {"cell": {"a": 15.039, "b": 4.112, "c": 7.675, "beta": 111.72}, "sites": [["Tl", "4i", 0.1391, 0, 0.5671], ["Ag", "4i", 0.3207, 0, 0.0262], ["Np", "2a", 0, 0, 0], ["S", "4i", 0.1931, 0, 0.1921], ["S", "4i", 0.4941, 0, 0.2337]], "relaxed_in": "r²SCAN", "starting_structure": "a calculated one from the Alexandria database"}, "values": {"mean_charges_e": {"Tl": 0.63, "Ag": 0.33, "Np": 2.01, "S": -0.98}, "charges_of_unlike_sites_e": {"S1": -0.93, "S2": -1.03}, "mean_basin_volumes_Å3": {"Tl": 30.1, "Ag": 18.3, "Np": 19.1, "S": 26.1}}, "ground_state": {"method": "r²SCAN", "program": "our DFT code", "energy_above_hull_meV_per_atom": 3, "magnetic_order": "ferromagnetic"}, "run_times": {"this_property": ["Our DFT code, r²SCAN single point with Bader charges (9 atoms, 288 k-points, spin-polarised): 75 s on 16 vCPUs (Intel Xeon)."]}}